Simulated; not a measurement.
{"formula": "BaPtCuAl5", "space_group": "Imm2", "property": "optical response and colour of a metal", "method": {"name": "r²SCAN", "program": "dft", "known_error": "In our tests on 21 metals, its reflectance near 633 nm missed the measured one by 4 percentage points in the median, but by 19 to 28 in copper, TiN and AuAl₂, and in an earlier test by 38 in VN."}, "notes": ["The spectrum is that of independent particles, without local fields or spin–orbit coupling. The free electrons' damping isn't calculated, but taken as 0.1 eV. The transitions between bands are smeared by 0.1 eV, and their lifetimes, which would smooth peaks and dips, are left out.", "A reflectance is a flat surface's at normal incidence, and the colour is that of its mirror reflection in daylight. They and ε are means over polarisations. The film is free-standing and has that mean ε, and the sunlight is AM1.5G. The sphere is far smaller than the wavelength, and a value for a range is a mean over photon energy. The dip is the lowest clear local minimum from 390 to 750 nm, and its place is only rough.", "The lowest plasmon is taken as the first energy at which ε₁ rises through zero with an ε₂ under 2, or under 5 if that zero is sharp. The strongest peak of energy loss can lie far higher. Over 8 eV ε₁ often grazes zero, so the plasmon can be many eV wide, and another zero could have counted. Its energy hasn't been tested against measurement."], "structure": {"cell": {"a": 4.165, "b": 7.263, "c": 10.213}, "sites": [["Ba", "2a", 0, 0, 0], ["Pt", "2b", 0, 0.5, 0.2253], ["Cu", "2b", 0, 0.5, 0.7613], ["Al", "2b", 0, 0.5, 0.99], ["Al", "4d", 0, 0.1865, 0.338], ["Al", "4d", 0, 0.1877, 0.659]], "relaxed_in": "r²SCAN", "starting_structure": "a calculated one from the Open Quantum Materials Database"}, "values": {"unscreened_plasma_energy_of_free_electrons_eV": 4.81, "least_unscreened_plasma_energy_over_polarisations_eV": 4.28, "polarisation_of_plasmon_and_onset": "along a", "lowest_plasmon_eV": 12.92, "interband_onset_eV": null, "reflectance_percent": {"450 nm": 59, "550 nm": 57, "633 nm": 53, "650 nm": 53}, "permittivity_at_633_nm": {"ε1": 1.9, "ε2": 22}, "dip_in_reflectance": {"wavelength_nm": 670, "reflectance_percent": 53}, "interband_ε2": {"0.5 eV": 36, "0.75 eV": 36, "1 eV": 25, "1.25 eV": 27, "1.5 eV": 23, "2 eV": 22, "3 eV": 14, "5 eV": 5.7}, "colour_CIELAB": {"L*": 80, "a*": 0, "b*": -2, "C*": 2}, "sunlight_absorbed_by_an_opaque_piece_percent": 40, "daylight_through_a_10_nm_film_percent": 20, "width_of_hyperbolic_range_eV": 0.0, "absorption_of_a_small_sphere_in_water_um2_per_um3": {"400 to 700 nm": 14, "700 to 1350 nm": 5.6}, "mean_interband_ε2_from_800_to_2500_nm": 29}, "ground_state": {"method": "r²SCAN", "program": "dft", "energy_above_hull_meV_per_atom": 2, "magnetic_order": "none"}, "notes_on_the_results": {"notes": ["The free electrons' plasma energy is 4.81 eV (5.6 along a, 4.3 along b and 4.5 along c). The plasmon is given for light polarised along a, where the crystal conducts best. That polarisation's ε₁ first rises through zero at 1.81 eV, but with an ε₂ of 15 that is too damped to count as a plasmon. The lowest zero that is sharp, or has little loss, is the plasmon at 12.92 eV.", "For light polarised along a, the ε₂ of the transitions between bands is already over 1 at 0.3 eV, the lowest energy that is looked at, so no onset is given. A clear window, in which it stays under 1 just above the plasmon, is looked for only where the plasmon lies under 5 eV.", "At 633 nm, by axis, ε is 4.0 + 18i along a, 3.0 + 22i along b and −1.2 + 26i along c. Depending on the polarisation, it reflects 49% along a, 53% along b and 59% along c, a contrast of 10 points.", "The absorption of a small sphere of it in water has no strong, clear peak between 0.5 and 5 eV, but rises to 90 μm² per μm³ by 5 eV. The sphere's plasmon needs ε₁ near −3.5 and a small ε₂.", "From 0.86 eV to 2.65 eV, ε₁ is negative for one polarisation and positive for another. But to count as hyperbolic it has to be larger in size than ε₂ in both, and no such range is 0.05 eV wide. Within that stretch it comes nearest at 1.12 eV, where ε is −18 + 28i along a, −0.86 + 25i along b and 15 + 28i along c."]}, "run_times": {"this_property": ["r²SCAN single point with independent-particle optics (8 atoms, 432 k-points, 56 empty bands): 15 min on 4 vCPUs (AMD EPYC)."]}}